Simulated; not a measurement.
{"material": "Ni(111) on Sr-ended SrHfO₃(101) (orthorhombic perovskite structure)", "family": "metal films on oxides and halides", "design": {"metal": "Ni(111)", "substrate": "SrHfO3(101):Sr"}, "interface": "Ni(111) on Sr-ended SrHfO₃(101) (orthorhombic perovskite structure)", "metal_structure": "fcc", "model": "A clean film on a clean face, at 0 K. It is strained to a common cell with at least six of its atoms to a layer, and never to a smaller one or a multiple of that, even where the two lattices match, so it usually meets the face at many different sites. The work of adhesion is the work to part them, or twice the metal's surface energy if that is less. The contact angle follows from it by the Young–Dupré equation.", "method": "r²SCAN+rVV10 with PAW at 450 eV, in the DFT code. The learned potential PET-MAD searched for the face's reconstruction and the film's placing, and DFT relaxed the lowest that it found, with the ceramic's lower half held and the film's outer layers rigid. There is no dipole correction. Each material's crystal and surface energy, and an insulator's band edges, were calculated once beforehand, and aren't among this design's timed runs.", "check_against_measurements": {"summary": "The work of adhesion was compared with published wetting, mostly read at second hand (Harding 1970, Ogino 1973, Li 1992, Gladkikh 2015, and others). Nearly all is of liquid drops, whose works were divided by 0.78, the median ratio of the liquids' measured tensions to the calculated surface energies. On 46 pairs, changes were 0.73 J/m² off, against 0.84 for predicting none, but changes of substrate alone were no better than predicting none, and Fe, Co and Ni on silica came out about 1 J/m² too low. So the least change is supported only for a change of metal. A single contact angle, fitted to all pairs, does better, at 0.60. Pairs that reacted in the laboratory were left out, though some are allowed here, such as Ti on MgO. The angle was not scored, and the height and the barrier are unchecked. Three pairs that were found later, on Y₂O₃ and BaTiO₃, were missed by 0.4 to 0.6 J/m², and leave those figures nearly as they are. Only 16 of the listed crystals were compared, so the rest are unchecked, as are films of Sb, Bi and compounds.", "properties": {"work of adhesion": {"bar": "missed, with an error in a change of 0.73 J/m² where at most 0.45 was allowed, and 73% of signs right where 80% were needed", "least_change_taken_as_resolved": "0.8 J/m²"}}, "failed": {"a work of adhesion's change between two substrates": "an error in a change of 0.68 J/m², against a bar of 0.45 and 0.60 for predicting no change"}}, "known_limit": "The work to part is the strained film's, while the metal's surface energy is the unstrained one. The contact angle, the cap on the work of adhesion and any interface energy therefore mix the two, and may be biased where the strain changes the film's area by over 5%, as it does in this cell. The size of that bias wasn't calculated.", "warnings": ["This face's ending names its highest atoms, or an ionic crystal's highest cation, which needn't make up its whole outer plane.", "The pair was screened for reactions by a potential with no spin, which can miss this metal's."], "work_of_adhesion_J_per_m2": 1.45, "work_to_part_J_per_m2": 1.45, "work_to_part_before_sides_relax_J_per_m2": 2.23, "work_to_part_by_PET_MAD_J_per_m2": 1.17, "given_back_as_sides_relax_J_per_m2": {"film": 0.68, "ceramic": 0.09}, "contact_angle_degrees": 114, "metal_surface_energy_J_per_m2": 2.47, "ceramic_surface_energy_mean_of_both_faces_J_per_m2": 1.5, "first_layer_above_highest_ceramic_atom_angstrom": 2.45, "first_layer_to_nearest_ceramic_atom": {"Ni–O": {"least_angstrom": 1.92, "mean_angstrom": 3.04, "film_atoms": 28, "film_atoms_near_the_least": 8, "near_means_within_angstrom": 0.35}, "Ni–Hf": {"least_angstrom": 3.92, "mean_angstrom": 4.86, "film_atoms": 28, "film_atoms_near_the_least": 8, "near_means_within_angstrom": 0.35}, "Ni–Sr": {"least_angstrom": 2.93, "mean_angstrom": 3.22, "film_atoms": 28, "film_atoms_near_the_least": 16, "near_means_within_angstrom": 0.35}}, "in_the_top_angstrom_of_a_cell_of_the_bare_face": "4 O and 4 Sr", "area_angstrom2": 132.8, "film_principal_strains": [-0.0414, -0.0493], "angle_as_laid_between_film_shortest_in_plane_bond_and_face_shortest_repeat_degrees": 0.0, "k_mesh": [3, 2, 1], "electron_barrier_with_HSE06_edges_eV": 2.73, "ceramic_HSE06_gap_on_its_mesh_eV": 5.88, "barrier_range_over_the_middle_atoms_eV": 0.4, "barrier_definition": "The bulk's HSE06 conduction edge, lined up on the electrostatic potential at the slab's middle atoms, less the slab's r²SCAN+rVV10 Fermi level. The range is the span of those atoms' line-ups. That span is between single sites of a thin, relaxed slab, and isn't the mean's error. In 173 test designs the innermost atoms alone moved the mean by at most about 0.25 eV.", "bulk_HSE06_and_r2SCAN_edges_seconds_on_16_CPUs": 79, "crystals": ["SrHfO₃ is indexed in Pnma, with a = 5.781 Å, b = 8.139 Å, c = 5.754 Å, as DFT relaxed it. It started from the Materials Project's entry mp-3378, which PET-MAD relaxed first."], "structure_relaxed_by_PET_MAD": {"cell_angstrom": [[0.0, 8.139, 0.0], [-16.313, 0.0, 0.0], [0.0, 0.0, 30.297]], "elements": ["O", "O", "O", "O", "O", "O", "O", "O", "Hf", "Hf", "Hf", "Hf", "Hf", "Hf", "Hf", "Hf", "O", "O", "O", "O", "O", "O", "O", "O", "Sr", "Sr", "Sr", "Sr", "O", "O", "O", "O", "O", "O", "O", "O", "Sr", "Sr", "Sr", "Sr", "O", "O", "O", "O", "O", "O", "O", "O", "Hf", "Hf", "Hf", "Hf", "Hf", "Hf", "Hf", "Hf", "O", "O", "O", "O", "O", "O", "O", "O", "Sr", "Sr", "Sr", "Sr", "O", "O", "O", "O", "O", "O", "O", "O", "Sr", "Sr", "Sr", "Sr", "O", "O", "O", "O", "O", "O", "O", "O", "Hf", "Hf", "Hf", "Hf", "Hf", "Hf", "Hf", "Hf", "O", "O", "O", "O", "O", "O", "O", "O", "Sr", "Sr", "Sr", "Sr", "O", "O", "O", "O", "O", "O", "O", "O", "Sr", "Sr", "Sr", "Sr", "Ni", "Ni", "Ni", "Ni", "Ni", "Ni", "Ni", "Ni", "Ni", "Ni", "Ni", "Ni", "Ni", "Ni", "Ni", "Ni", "Ni", "Ni", "Ni", "Ni", "Ni", "Ni", "Ni", "Ni", "Ni", "Ni", "Ni", "Ni", "Ni", "Ni", "Ni", "Ni", "Ni", "Ni", "Ni", "Ni", "Ni", "Ni", "Ni", "Ni", "Ni", "Ni", "Ni", "Ni", "Ni", "Ni", "Ni", "Ni", "Ni", "Ni", "Ni", "Ni", "Ni", "Ni", "Ni", "Ni", "Ni", "Ni", "Ni", "Ni", "Ni", "Ni", "Ni", "Ni", "Ni", "Ni", "Ni", "Ni", "Ni", "Ni", "Ni", "Ni", "Ni", "Ni", "Ni", "Ni", "Ni", "Ni", "Ni", "Ni", "Ni", "Ni", "Ni", "Ni", "Ni", "Ni", "Ni", "Ni", "Ni", "Ni", "Ni", "Ni", "Ni", "Ni", "Ni", "Ni", "Ni", "Ni", "Ni", "Ni", "Ni", "Ni", "Ni", "Ni", "Ni", "Ni", "Ni", "Ni", "Ni", "Ni", "Ni", "Ni"], "positions_angstrom": [[-6.122, 2.038, 5.5], [-14.279, 2.038, 5.5], [-4.033, 4.129, 5.71], [-12.189, 4.129, 5.71], [-4.033, 8.087, 5.711], [-12.189, 8.087, 5.711], [-1.865, 6.107, 5.634], [-10.022, 6.107, 5.634], [-6.05, 0.064, 5.914], [-14.206, 0.064, 5.914], [-2.015, 8.111, 5.94], [-10.172, 8.111, 5.94], [-2.015, 4.103, 5.939], [-10.172, 4.103, 5.939], [-6.05, 4.012, 5.914], [-14.206, 4.012, 5.914], [-2.011, 2.037, 6.118], [-10.167, 2.037, 6.118], [-8.111, 0.047, 6.132], [-16.268, 0.047, 6.132], [-8.111, 4.029, 6.132], [-16.268, 4.029, 6.132], [-6.13, 6.108, 6.062], [-14.287, 6.108, 6.062], [-4.105, 6.106, 7.646], [-12.262, 6.106, 7.646], [-16.299, 6.106, 7.68], [-8.143, 6.106, 7.68], [-5.843, 3.756, 7.849], [-13.999, 3.756, 7.849], [-5.844, 0.319, 7.849], [-14.0, 0.319, 7.849], [-2.254, 7.852, 7.866], [-10.41, 7.852, 7.866], [-2.255, 4.36, 7.866], [-10.411, 4.36, 7.866], [-8.049, 2.038, 7.774], [-16.205, 2.038, 7.774], [-3.907, 2.037, 7.86], [-12.064, 2.037, 7.86], [-1.764, 2.035, 9.518], [-9.921, 2.035, 9.518], [-8.105, 4.385, 9.659], [-16.262, 4.385, 9.659], [-8.106, 7.824, 9.66], [-16.262, 7.824, 9.66], [-5.722, 6.105, 9.631], [-13.878, 6.105, 9.631], [-1.977, 0.008, 9.923], [-10.134, 0.008, 9.923], [-6.075, 0.005, 9.916], [-14.231, 0.005, 9.916], [-6.074, 4.066, 9.916], [-14.231, 4.066, 9.916], [-1.978, 4.063, 9.923], [-10.134, 4.063, 9.923], [-6.416, 2.035, 10.115], [-14.573, 2.035, 10.115], [-4.029, 0.302, 10.154], [-12.185, 0.302, 10.154], [-4.029, 3.768, 10.154], [-12.185, 3.768, 10.154], [-2.215, 6.104, 10.237], [-10.372, 6.104, 10.237], [-0.003, 6.104, 11.813], [-8.187, 6.108, 11.816], [-4.154, 6.11, 11.801], [-12.286, 6.102, 11.884], [-1.693, 3.794, 11.93], [-9.911, 3.778, 11.968], [-1.699, 0.29, 11.928], [-9.908, 0.28, 11.968], [-6.312, 7.86, 11.934], [-14.412, 7.85, 11.972], [-6.313, 4.363, 11.933], [-14.418, 4.346, 11.974], [-3.905, 2.038, 11.978], [-12.072, 2.032, 12.015], [-8.032, 2.035, 12.057], [-16.164, 2.038, 12.078], [-5.766, 2.046, 13.709], [-13.926, 2.028, 13.762], [-4.004, 4.367, 13.662], [-12.159, 4.394, 13.887], [-4.003, 7.852, 13.661], [-12.158, 7.805, 13.89], [-1.625, 6.113, 13.8], [-9.758, 6.098, 13.813], [-6.046, 8.135, 13.982], [-14.219, 8.112, 14.059], [-6.047, 4.094, 13.978], [-14.217, 4.08, 14.062], [-1.973, 0.006, 13.971], [-10.109, -0.001, 14.052], [-1.974, 4.081, 13.972], [-10.113, 4.055, 14.049], [-2.266, 2.045, 14.082], [-10.494, 2.028, 14.191], [-8.062, 0.347, 14.186], [-16.251, 0.307, 14.184], [-8.062, 3.729, 14.19], [-16.255, 3.767, 14.204], [-6.298, 6.116, 14.25], [-14.482, 6.097, 14.34], [-4.076, 6.13, 15.748], [-12.188, 6.09, 15.973], [-0.141, 6.086, 15.959], [-8.175, 6.08, 15.944], [-5.742, 3.922, 16.009], [-14.111, 3.818, 16.104], [-5.733, 0.207, 16.006], [-14.117, 0.216, 16.103], [-2.231, 8.005, 16.003], [-10.148, 7.901, 16.093], [-2.244, 4.26, 16.003], [-10.148, 4.272, 16.092], [-7.858, 2.029, 16.038], [-16.259, 2.019, 16.011], [-4.004, 2.068, 15.816], [-12.226, 2.012, 16.025], [-10.965, 14.182, 18.787], [-10.956, 10.114, 18.77], [-12.152, 8.068, 18.737], [-13.346, 14.183, 18.769], [-12.149, 12.138, 18.737], [-13.339, 10.113, 18.811], [-14.42, 8.112, 17.947], [-15.613, 14.196, 18.779], [-14.421, 12.145, 17.953], [-15.619, 10.13, 18.822], [-16.771, 8.094, 18.712], [-18.01, 14.234, 18.781], [-16.784, 12.164, 18.706], [-18.016, 10.157, 18.747], [-19.0, 8.186, 17.83], [-20.312, 14.5, 18.639], [-19.022, 12.318, 17.835], [-20.3, 10.443, 18.664], [-21.593, 8.245, 17.845], [-22.604, 14.232, 18.733], [-21.614, 12.264, 17.843], [-22.601, 10.165, 18.789], [-23.832, 8.095, 18.708], [-8.682, 14.2, 18.813], [-23.846, 12.166, 18.711], [-8.69, 10.126, 18.803], [-9.884, 8.077, 17.948], [-9.886, 12.178, 17.941], [-9.808, 14.798, 20.793], [-9.808, 10.728, 20.788], [-10.959, 8.674, 20.712], [-12.151, 14.782, 20.785], [-10.961, 12.744, 20.719], [-12.145, 10.714, 20.789], [-13.334, 8.671, 20.728], [-14.49, 14.796, 20.781], [-13.335, 12.743, 20.717], [-14.49, 10.728, 20.801], [-15.658, 8.664, 20.733], [-16.838, 14.766, 20.783], [-15.658, 12.734, 20.717], [-16.846, 10.698, 20.783], [-18.054, 8.636, 20.706], [-19.185, 14.728, 20.802], [-18.057, 12.706, 20.711], [-19.181, 10.657, 20.799], [-20.296, 8.509, 19.898], [-21.428, 14.724, 20.789], [-20.304, 12.586, 19.908], [-21.425, 10.66, 20.808], [-22.548, 8.636, 20.708], [-23.763, 14.766, 20.78], [-22.554, 12.706, 20.695], [-23.77, 10.698, 20.788], [-8.635, 8.664, 20.728], [-8.638, 12.736, 20.735], [-8.65, 7.305, 22.796], [-8.65, 11.375, 22.796], [-9.816, 9.34, 22.796], [-10.981, 7.305, 22.796], [-9.816, 13.41, 22.796], [-10.981, 11.375, 22.796], [-12.146, 9.34, 22.796], [-13.311, 7.305, 22.796], [-12.146, 13.41, 22.796], [-13.311, 11.375, 22.796], [-14.476, 9.34, 22.796], [-15.642, 7.305, 22.796], [-14.476, 13.41, 22.796], [-15.642, 11.375, 22.796], [-16.807, 9.34, 22.796], [-17.972, 7.305, 22.796], [-16.807, 13.41, 22.796], [-17.972, 11.375, 22.796], [-19.137, 9.34, 22.796], [-20.302, 7.305, 22.796], [-19.137, 13.41, 22.796], [-20.302, 11.375, 22.796], [-21.468, 9.34, 22.796], [-22.633, 7.305, 22.796], [-21.468, 13.41, 22.796], [-22.633, 11.375, 22.796], [-23.798, 9.34, 22.796], [-23.798, 13.41, 22.796], [-10.981, 14.088, 24.797], [-10.981, 10.018, 24.797], [-12.146, 7.983, 24.797], [-13.311, 14.088, 24.797], [-12.146, 12.053, 24.797], [-13.311, 10.018, 24.797], [-14.476, 7.983, 24.797], [-15.642, 14.088, 24.797], [-14.476, 12.053, 24.797], [-15.642, 10.018, 24.797], [-16.807, 7.983, 24.797], [-17.972, 14.088, 24.797], [-16.807, 12.053, 24.797], [-17.972, 10.018, 24.797], [-19.137, 7.983, 24.797], [-20.302, 14.088, 24.797], [-19.137, 12.053, 24.797], [-20.302, 10.018, 24.797], [-21.468, 7.983, 24.797], [-22.633, 14.088, 24.797], [-21.468, 12.053, 24.797], [-22.633, 10.018, 24.797], [-23.798, 7.983, 24.797], [-8.65, 14.088, 24.797], [-23.798, 12.053, 24.797], [-8.65, 10.018, 24.797], [-9.816, 7.983, 24.797], [-9.816, 12.053, 24.797]]}, "structure_relaxed_by_DFT": {"cell_angstrom": [[0.0, 8.139, 0.0], [-16.313, 0.0, 0.0], [0.0, 0.0, 30.297]], "elements": ["O", "O", "O", "O", "O", "O", "O", "O", "Hf", "Hf", "Hf", "Hf", "Hf", "Hf", "Hf", "Hf", "O", "O", "O", "O", "O", "O", "O", "O", "Sr", "Sr", "Sr", "Sr", "O", "O", "O", "O", "O", "O", "O", "O", "Sr", "Sr", "Sr", "Sr", "O", "O", "O", "O", "O", "O", "O", "O", "Hf", "Hf", "Hf", "Hf", "Hf", "Hf", "Hf", "Hf", "O", "O", "O", "O", "O", "O", "O", "O", "Sr", "Sr", "Sr", "Sr", "O", "O", "O", "O", "O", "O", "O", "O", "Sr", "Sr", "Sr", "Sr", "O", "O", "O", "O", "O", "O", "O", "O", "Hf", "Hf", "Hf", "Hf", "Hf", "Hf", "Hf", "Hf", "O", "O", "O", "O", "O", "O", "O", "O", "Sr", "Sr", "Sr", "Sr", "O", "O", "O", "O", "O", "O", "O", "O", "Sr", "Sr", "Sr", "Sr", "Ni", "Ni", "Ni", "Ni", "Ni", "Ni", "Ni", "Ni", "Ni", "Ni", "Ni", "Ni", "Ni", "Ni", "Ni", "Ni", "Ni", "Ni", "Ni", "Ni", "Ni", "Ni", "Ni", "Ni", "Ni", "Ni", "Ni", "Ni", "Ni", "Ni", "Ni", "Ni", "Ni", "Ni", "Ni", "Ni", "Ni", "Ni", "Ni", "Ni", "Ni", "Ni", "Ni", "Ni", "Ni", "Ni", "Ni", "Ni", "Ni", "Ni", "Ni", "Ni", "Ni", "Ni", "Ni", "Ni", "Ni", "Ni", "Ni", "Ni", "Ni", "Ni", "Ni", "Ni", "Ni", "Ni", "Ni", "Ni", "Ni", "Ni", "Ni", "Ni", "Ni", "Ni", "Ni", "Ni", "Ni", "Ni", "Ni", "Ni", "Ni", "Ni", "Ni", "Ni", "Ni", "Ni", "Ni", "Ni", "Ni", "Ni", "Ni", "Ni", "Ni", "Ni", "Ni", "Ni", "Ni", "Ni", "Ni", "Ni", "Ni", "Ni", "Ni", "Ni", "Ni", "Ni", "Ni", "Ni", "Ni", "Ni", "Ni", "Ni"], "positions_angstrom": [[-6.122, 2.038, 5.5], [-14.279, 2.038, 5.5], [-4.033, 4.129, 5.71], [-12.189, 4.129, 5.71], [-4.033, 8.087, 5.711], [-12.189, 8.087, 5.711], [-1.865, 6.107, 5.634], [-10.022, 6.107, 5.634], [-6.05, 0.064, 5.914], [-14.206, 0.064, 5.914], [-2.015, 8.111, 5.94], [-10.172, 8.111, 5.94], [-2.015, 4.103, 5.939], [-10.172, 4.103, 5.939], [-6.05, 4.012, 5.914], [-14.206, 4.012, 5.914], [-2.011, 2.037, 6.118], [-10.167, 2.037, 6.118], [-8.111, 0.047, 6.132], [-16.268, 0.047, 6.132], [-8.111, 4.029, 6.132], [-16.268, 4.029, 6.132], [-6.13, 6.108, 6.062], [-14.287, 6.108, 6.062], [-4.105, 6.106, 7.646], [-12.262, 6.106, 7.646], [-16.299, 6.106, 7.68], [-8.143, 6.106, 7.68], [-5.843, 3.756, 7.849], [-13.999, 3.756, 7.849], [-5.844, 0.319, 7.849], [-14.0, 0.319, 7.849], [-2.254, 7.852, 7.866], [-10.41, 7.852, 7.866], [-2.255, 4.36, 7.866], [-10.411, 4.36, 7.866], [-8.049, 2.038, 7.774], [-16.205, 2.038, 7.774], [-3.907, 2.037, 7.86], [-12.064, 2.037, 7.86], [-1.764, 2.035, 9.518], [-9.921, 2.035, 9.518], [-8.105, 4.385, 9.659], [-16.262, 4.385, 9.659], [-8.106, 7.824, 9.66], [-16.262, 7.824, 9.66], [-5.722, 6.105, 9.631], [-13.878, 6.105, 9.631], [-1.977, 0.008, 9.923], [-10.134, 0.008, 9.923], [-6.075, 0.005, 9.916], [-14.231, 0.005, 9.916], [-6.074, 4.066, 9.916], [-14.231, 4.066, 9.916], [-1.978, 4.063, 9.923], [-10.134, 4.063, 9.923], [-6.416, 2.035, 10.115], [-14.573, 2.035, 10.115], [-4.029, 0.302, 10.154], [-12.185, 0.302, 10.154], [-4.029, 3.768, 10.154], [-12.185, 3.768, 10.154], [-2.215, 6.104, 10.237], [-10.372, 6.104, 10.237], [-0.006, 6.103, 11.793], [-8.194, 6.107, 11.795], [-4.159, 6.108, 11.787], [-12.288, 6.101, 11.868], [-1.702, 3.778, 11.924], [-9.909, 3.766, 11.958], [-1.709, 0.305, 11.922], [-9.908, 0.291, 11.96], [-6.32, 7.852, 11.929], [-14.427, 7.841, 11.961], [-6.32, 4.37, 11.927], [-14.433, 4.355, 11.963], [-3.905, 2.037, 11.966], [-12.074, 2.032, 12.004], [-8.038, 2.032, 12.042], [-16.164, 2.036, 12.06], [-5.777, 2.043, 13.699], [-13.946, 2.026, 13.732], [-4.013, 4.366, 13.651], [-12.17, 4.39, 13.856], [-4.013, 7.848, 13.652], [-12.169, 7.807, 13.864], [-1.643, 6.111, 13.768], [-9.775, 6.096, 13.772], [-6.053, 8.13, 13.964], [-14.225, 8.109, 14.036], [-6.054, 4.093, 13.961], [-14.225, 4.081, 14.04], [-1.982, 0.004, 13.952], [-10.119, -0.002, 14.032], [-1.982, 4.079, 13.953], [-10.122, 4.053, 14.028], [-2.271, 2.042, 14.085], [-10.502, 2.026, 14.188], [-8.07, 0.338, 14.186], [-16.262, 0.293, 14.177], [-8.069, 3.733, 14.187], [-16.264, 3.774, 14.194], [-6.307, 6.113, 14.253], [-14.491, 6.095, 14.344], [-4.082, 6.122, 15.705], [-12.186, 6.085, 15.922], [-0.167, 6.096, 15.915], [-8.207, 6.082, 15.896], [-5.732, 3.896, 15.993], [-14.105, 3.781, 16.076], [-5.726, 0.227, 15.991], [-14.117, 0.251, 16.076], [-2.258, 7.976, 15.986], [-10.179, 7.855, 16.065], [-2.269, 4.287, 15.983], [-10.181, 4.315, 16.064], [-7.822, 2.03, 16.0], [-16.228, 2.019, 15.969], [-4.008, 2.059, 15.782], [-12.246, 2.009, 15.98], [-10.965, 14.175, 18.819], [-10.963, 10.109, 18.794], [-12.155, 8.058, 18.753], [-13.345, 14.177, 18.792], [-12.154, 12.128, 18.752], [-13.344, 10.105, 18.838], [-14.432, 8.096, 17.951], [-15.612, 14.183, 18.792], [-14.433, 12.135, 17.96], [-15.617, 10.115, 18.838], [-16.762, 8.08, 18.721], [-18.02, 14.222, 18.813], [-16.775, 12.148, 18.716], [-18.024, 10.149, 18.778], [-18.993, 8.165, 17.852], [-20.316, 14.508, 18.687], [-19.02, 12.297, 17.854], [-20.302, 10.456, 18.709], [-21.607, 8.214, 17.866], [-22.603, 14.225, 18.771], [-21.625, 12.248, 17.865], [-22.596, 10.153, 18.822], [-23.852, 8.079, 18.718], [-8.69, 14.183, 18.826], [-23.86, 12.151, 18.72], [-8.698, 10.115, 18.81], [-9.879, 8.068, 17.954], [-9.88, 12.165, 17.943], [-9.814, 14.796, 20.812], [-9.815, 10.728, 20.808], [-10.967, 8.677, 20.742], [-12.154, 14.79, 20.803], [-10.969, 12.748, 20.754], [-12.148, 10.722, 20.806], [-13.333, 8.676, 20.76], [-14.49, 14.797, 20.8], [-13.336, 12.747, 20.744], [-14.49, 10.726, 20.821], [-15.66, 8.669, 20.759], [-16.834, 14.774, 20.798], [-15.659, 12.739, 20.74], [-16.842, 10.706, 20.8], [-18.048, 8.64, 20.719], [-19.18, 14.734, 20.831], [-18.048, 12.713, 20.732], [-19.175, 10.662, 20.831], [-20.306, 8.529, 20.005], [-21.44, 14.732, 20.823], [-20.305, 12.601, 20.015], [-21.435, 10.664, 20.837], [-22.566, 8.642, 20.73], [-23.775, 14.775, 20.799], [-22.566, 12.711, 20.714], [-23.782, 10.707, 20.802], [-8.643, 8.669, 20.748], [-8.643, 12.74, 20.759], [-8.655, 7.31, 22.83], [-8.655, 11.38, 22.83], [-9.821, 9.345, 22.83], [-10.986, 7.31, 22.83], [-9.821, 13.415, 22.83], [-10.986, 11.38, 22.83], [-12.151, 9.345, 22.83], [-13.316, 7.31, 22.83], [-12.151, 13.415, 22.83], [-13.316, 11.38, 22.83], [-14.481, 9.345, 22.83], [-15.647, 7.31, 22.83], [-14.481, 13.415, 22.83], [-15.647, 11.38, 22.83], [-16.812, 9.345, 22.83], [-17.977, 7.31, 22.83], [-16.812, 13.415, 22.83], [-17.977, 11.38, 22.83], [-19.142, 9.345, 22.83], [-20.307, 7.31, 22.83], [-19.142, 13.415, 22.83], [-20.307, 11.38, 22.83], [-21.472, 9.345, 22.83], [-22.638, 7.31, 22.83], [-21.472, 13.415, 22.83], [-22.638, 11.38, 22.83], [-23.803, 9.345, 22.83], [-23.803, 13.415, 22.83], [-10.986, 14.093, 24.831], [-10.986, 10.024, 24.831], [-12.151, 7.989, 24.831], [-13.316, 14.093, 24.831], [-12.151, 12.058, 24.831], [-13.316, 10.024, 24.831], [-14.481, 7.989, 24.831], [-15.647, 14.093, 24.831], [-14.481, 12.058, 24.831], [-15.647, 10.024, 24.831], [-16.812, 7.989, 24.831], [-17.977, 14.093, 24.831], [-16.812, 12.058, 24.831], [-17.977, 10.024, 24.831], [-19.142, 7.989, 24.831], [-20.307, 14.093, 24.831], [-19.142, 12.058, 24.831], [-20.307, 10.024, 24.831], [-21.472, 7.989, 24.831], [-22.638, 14.093, 24.831], [-21.472, 12.058, 24.831], [-22.638, 10.024, 24.831], [-23.803, 7.989, 24.831], [-8.655, 14.093, 24.831], [-23.803, 12.058, 24.831], [-8.655, 10.024, 24.831], [-9.821, 7.989, 24.831], [-9.821, 12.058, 24.831]]}, "run_times": ["search of a film's placings with PET-MAD (232 atoms): 628 s on 16 vCPUs (AMD EPYC).", "r²SCAN+rVV10 relaxation of a slab, 3 runs (112 to 232 atoms): 161 to 4,212 s each on 60 vCPUs (AMD EPYC, Intel Xeon).", "r²SCAN+rVV10 relaxation of a slab, 2 runs (120 atoms): 86 to 666 s each on 16 vCPUs (AMD EPYC).", "r²SCAN+rVV10 levels of a slab (232 atoms): 575 s on 60 vCPUs (Intel Xeon)."]}